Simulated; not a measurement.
{"formula": "YAl3(BO3)4", "space_group": "R32", "property": "sound speeds, the Debye temperature, and rough estimates of the thermal conductivity", "method": {"name": "Christoffel's equation for sound, starting from the crystal as relaxed in revPBE", "program": "dft", "run_in": "revPBE", "by_quantity": ["Debye temperature, longitudinal speed of sound, transverse speed of sound: revPBE, from the elastic constants"], "in_general": "The elastic constants, from strained cells in the ground state's own method, give the speeds and the Debye temperature. Cahill's model gives the conductivity of a glass, and Slack's formula a rough one for the crystal, with no scattering calculated and the anharmonicity guessed from Poisson's ratio. In our test on 51 measured crystals, with r²SCAN's elastic constants, Slack's was typically off by a factor of 2.6, either way. The ground state's own program gives the stresses. Our own scripts fit the elastic constants to them, and apply the published formulas."}, "structure": {"cell": {"a": 9.404, "c": 7.383}, "sites": [["Y", "3a", 0, 0, 0], ["Al", "9d", 0.4451, 0, 0], ["B", "3b", 0, 0, 0.5], ["B", "9e", 0.5562, 0, 0.5], ["O", "9e", 0.1484, 0, 0.5], ["O", "9e", 0.408, 0, 0.5], ["O", "18f", 0.0318, 0.8159, 0.1878]], "relaxed_in": "revPBE", "starting_structure": "a calculated one from the Materials Project"}, "values": {"longitudinal_sound_speed_of_a_polycrystal_in_km/s": 8.94, "shear_sound_speed_of_a_polycrystal_in_km/s": 4.79, "Debye_mean_of_the_sound_speeds_in_km/s": 5.28, "highest_sound_speed_in_any_direction_in_km/s": 10.19, "lowest_sound_speed_in_any_direction_in_km/s": 3.96, "acoustic_impedance_of_a_polycrystal_in_MRayl": 31.9, "Debye_temperature_from_the_elastic_constants_in_K": 745, "least_lattice_thermal_conductivity_at_300_K_by_Cahill's_model_in_W/(m_K)": 1.59, "lattice_thermal_conductivity_at_300_K_by_Slack's_formula_in_W/(m_K)": 8.0}, "notes_on_the_results": {"notes": ["Sound, from the elastic constants by the DFT code's revPBE: in a polycrystal 8.94 km/s lengthwise and 4.79 in shear, from a bulk modulus of 176 GPa, a shear modulus of 81.9 GPa and a density of 3.57 g/cm³. Its acoustic impedance is 31.9 MRayl.", "The three waves' speeds in km/s are 10.15, 5.33 and 3.96 along a; 8.21, 4.23 and 4.23 along c. Over all directions they range from 3.96 to 10.19.", "Debye temperature: 745 K, from a mean speed of 5.28 km/s, which is over the single crystal's directions and weights the slowest waves most.", "Cahill's model gives 1.59 W/(m K) at 300 K for the conductivity that its lattice would have as a glass, which is roughly the least that it could have.", "Slack's formula gives 8 W/(m K) at 300 K, for 20 atoms in the primitive cell and a Grüneisen parameter of 1.76, which is only guessed from Poisson's ratio, 0.30. No scattering of phonons was calculated."]}, "run_times": {"this_calculation": ["revPBE relaxation in a fixed cell for the elastic constants, 4 runs (20 atoms, 100 k-points): from 15 s (6 steps) to 21 s (7 steps) on 16 vCPUs (AMD EPYC), summing to 74 s.", "revPBE relaxation in a fixed cell for the elastic constants (20 atoms, 100 k-points, 2 steps): 8 s on 4 vCPUs (AMD EPYC).", "Together these used 20 vCPU-minutes."]}}